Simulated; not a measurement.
{"formula": "Ti5NbRu4", "space_group": "P4/mmm", "property": "relaxed structure and formation energy", "method": {"name": "r²SCAN", "program": "dft", "known_error": "On alloys and other crystals with few anions or none in our tests, it missed measured formation enthalpies by 0.05 eV per atom and volumes by 1.5% on average. Its competing phases and elements may have used any of our builds. Put on one zero, their energies agreed within 0.13 meV per atom in nine of ten, but about one magnetic run in fifty ended in another state."}, "notes": ["A learned potential took the relaxation's first steps, and DFT finished it. No distortion of lower symmetry was looked for, except any that an order of spins or orbitals brings, so the crystal may be unstable against one.", "The hull is built from a list of measured and predicted phases of these elements, in the same method. Most of those were relaxed by a learned potential and then loosely by DFT, which in a few left the potential's cell as it was.", "In our tests the cohesive energies of 22 transition metals missed by 0.4 eV per atom on average, and a compound carries its elements' errors in proportion.", "The states at the Fermi level are averaged over about 0.1 eV.", "A label such as Ti1 counts that element's sites, in the structure's order.", "The formation energy is relative to ω-Ti (lower in r²SCAN than its usual form), bcc Nb and hcp Ru.", "Our list of phases has no other structure of this formula, so none was compared."], "structure": {"cell": {"a": 3.07, "c": 15.937}, "sites": [["Ti", "1a", 0, 0, 0], ["Ti", "2g", 0, 0, 0.1925], ["Ti", "2g", 0, 0, 0.3839], ["Nb", "1d", 0.5, 0.5, 0.5], ["Ru", "2h", 0.5, 0.5, 0.0963], ["Ru", "2h", 0.5, 0.5, 0.2893]], "relaxed_in": "r²SCAN", "before_relaxation": {"source": "a calculated one from the Alexandria database", "space_group": "P4/mmm", "cell": {"a": 3.082, "c": 16.007}, "sites": [["Ti", "1a", 0, 0, 0], ["Ti", "2g", 0, 0, 0.1931], ["Ti", "2g", 0, 0, 0.3852], ["Nb", "1d", 0.5, 0.5, 0.5], ["Ru", "2h", 0.5, 0.5, 0.0965], ["Ru", "2h", 0.5, 0.5, 0.2898]]}}, "values": {"formation_energy_eV_per_atom": -0.664, "energy_above_hull_meV_per_atom": 16, "cohesive_energy_eV_per_atom": 6.17, "band_gap_eV": 0.0, "states_at_fermi_level_per_eV_per_atom": 0.49, "unenhanced_sommerfeld_coefficient_mJ_per_K2_per_mol_of_atoms": 1.17, "density_g_per_cm3": 8.14, "volume_Å3_per_atom": 15.02, "magnetic_order": "none", "dimensions_of_bonding": 3, "is_polar": false, "nearest_neighbours_Å": {"Ti–Ru": 2.64, "Ti–Nb": 2.85}, "neighbours": {"Ti1": "8 Ru at 2.66 Å and 6 Ti at 3.07 Å", "Ti2": "8 Ru at 2.66 Å and 6 Ti (1 at 3.05 and 5 at 3.07 Å)", "Ti3": "4 Ru at 2.64 Å, 4 Nb at 2.85 Å and 5 Ti (1 at 3.05 and 4 at 3.07 Å)", "Nb": "8 Ti at 2.85 Å, 4 Nb at 3.07 Å and 2 Ru at 3.36 Å", "Ru1": "8 Ti at 2.66 Å and 6 Ru (5 at 3.07 and 1 at 3.08 Å)", "Ru2": "8 Ti (4 at 2.64 and 4 at 2.66 Å), 5 Ru (4 at 3.07 and 1 at 3.08 Å) and 1 Nb at 3.36 Å"}, "lowest_mixture_of_other_formulas": [{"formula": "Ti3Ru2", "space_group": "I4/mmm", "share_of_atoms": 0.5, "formation_energy_eV_per_atom": -0.688, "structure_is_from": "our own calculations"}, {"formula": "TiRu", "space_group": "Pm-3m", "share_of_atoms": 0.4, "formation_energy_eV_per_atom": -0.839, "structure_is_from": "the Materials Project"}, {"formula": "Nb", "share_of_atoms": 0.1}], "energy_above_that_mixture_meV_per_atom": 16}, "notes_on_the_results": {"notes": ["No lower state came from starting with parallel or opposed spins."]}, "run_times": {"relaxation_and_ground_state": ["The learned potential PET-MAD, first guess at the structure, which DFT may not use (10 atoms): 16 s on 4 vCPUs (AMD EPYC).", "r²SCAN single point, 7 runs (10 atoms): from 9 s (256 k-points, light settings) to 19 s (256 k-points, spin-polarised, light settings) on 4 vCPUs (AMD EPYC), summing to 1.7 min.", "r²SCAN single point, 4 runs (20 atoms, 128 k-points, spin-polarised, light settings): 13 to 19 s each on 16 vCPUs (AMD EPYC), summing to 66 s.", "r²SCAN relaxation (10 atoms, 288 k-points, 5 steps): 8 s on 16 vCPUs (AMD EPYC).", "r²SCAN single point with band energies (10 atoms, 324 k-points, bands at 162 k-points): 9 s on 16 vCPUs (AMD EPYC).", "Together these used 30 vCPU-minutes."]}}